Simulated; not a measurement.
{"formula": "Hf2ZrRh4Si4", "space_group": "Immm", "property": "electric field gradients and quadrupole couplings", "method": {"name": "r²SCAN", "program": "dft", "known_error": "In our tests on 74 crystals, 83 quadrupole couplings of various elements lay typically 10% from the measured ones, and within 25% four times in five, though small ones can be far off."}, "notes": ["The gradients are for atoms at rest. Vzz is the tensor's principal value of largest size. A coupling is the size of eQVzz/h, for the isotope's tabulated quadrupole moment Q (Stone, IAEA, INDC(NDS)-0833, 2021). A site's number counts its element's sites in the structure's order.", "Spin–orbit coupling is left out, which can move the gradients at and beside Hf. In our tests it moved some heavy elements' by next to nothing, and Bi's in Bi₂Se₃ by over half."], "caution": "Some of these results are doubtful; see the notes after them.", "values": {"sites": {"Hf": {"Vzz_1e21_V_per_m2": -6.13, "asymmetry": 0.83, "Vzz_axis": "along c", "isotope": "177Hf", "quadrupole_coupling_size_MHz": 499, "highest_NQR_line_MHz": 99.1}, "Zr": {"Vzz_1e21_V_per_m2": -4.61, "asymmetry": 0.64, "isotope": "91Zr", "quadrupole_coupling_size_MHz": 19.6, "highest_NQR_line_MHz": 5.52}, "Rh": {"Vzz_1e21_V_per_m2": -4.82, "asymmetry": 0.65}, "Si1": {"Vzz_1e21_V_per_m2": 3.09, "asymmetry": 0.92}, "Si2": {"Vzz_1e21_V_per_m2": 1.46, "asymmetry": 0.89}}}, "structure": {"cell": {"a": 3.835, "b": 6.831, "c": 12.967}, "sites": [["Hf", "4i", 0, 0, 0.3772], ["Zr", "2b", 0, 0.5, 0.5], ["Rh", "8l", 0, 0.2028, 0.1728], ["Si", "4g", 0, 0.3122, 0], ["Si", "4j", 0.5, 0, 0.2188]], "relaxed_in": "r²SCAN", "starting_structure": "a guess, made by putting other elements into another crystal's structure, and relaxing or resizing it with learned potentials"}, "ground_state": {"method": "r²SCAN", "program": "dft", "energy_above_hull_meV_per_atom": 9, "magnetic_order": "none"}, "notes_on_the_results": {"notes": ["At Zr, Rh, Si1 and Si2, a coarser mesh of k-points may change the gradient by up to a quarter, or by 0.04 × 10²¹ V/m² where it is small.", "Where the asymmetry is near 1, Vzz's sign and axis say little."]}, "run_times": {"this_property": ["r²SCAN single point with electric field gradients (11 atoms, 1,080 k-points): 18 s on 16 vCPUs (AMD EPYC).", "r²SCAN single point with electric field gradients (11 atoms, 540 k-points): 27 s on 4 vCPUs (AMD EPYC).", "Together these used 6.6 vCPU-minutes."]}}